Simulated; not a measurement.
{"formula": "Ca3AsN", "space_group": "Pnma", "property": "point defect", "of": {"defect": "O on N's site"}, "method": {"name": "r²SCAN supercell at one k-point, searched from several starting structures in PBEsol, relaxed in VASP, given its energies by single points in our DFT code, corrected for its size, and set against HSE06's band edges", "program": "VASP 6.6.1 for the supercells' structures, with our DFT code for their energies, our DFT code for the band edges and the permittivity, and pydefect 0.10.1 for the correction", "known_error": "Twenty donors' levels were 0.15 eV from measured ones on average, but the seven deeper than 0.1 eV were 0.4 off and the worst 1.4; formation energies were 0.5 eV off for Schottky and Frenkel pairs, nearly all in halides, and a like calculation of neutral oxygen vacancies was 0.8 eV off. All those tests but the oxygen vacancies' had VASP's energies for the supercells, and not our DFT code's. The cells weren't relaxed again in our DFT code, which would usually change the energies only slightly."}, "notes": ["Charges from +1 to −1 were calculated, in a supercell of 60 atoms whose images lie 9.5 Å apart. There, at one mean-value k-point, away from Γ, VASP relaxed ten defect structures with PBEsol, and then, with r²SCAN, the best at each charge that the defect held. A relaxation stops, often at its first step in the second functional, once it is predicted to gain under 4 meV more in the first or 8 meV in the second, and that gain is counted. One that runs out of steps may have up to 50 meV left. The size correction (after Kumagai and Oba) uses a static permittivity of 23 to 26 by axis.", "Only the nearest neighbours are listed, so longer bonds may be left out.", "The remaining notes are on the crystal's structure and ground state.", "The gap in r²SCAN is typically 20 to 30% too narrow, by our tests."], "caution": "Some of these results are doubtful; see the notes after them.", "structure": {"cell": {"a": 6.699, "b": 9.502, "c": 6.701}, "sites": [["Ca", "4c", 0.0062, 0.25, 0.0396], ["Ca", "8d", 0.2186, 0.0204, 0.7186], ["As", "4c", 0.4834, 0.25, -0.0019], ["N", "4a", 0, 0, 0]], "relaxed_in": "r²SCAN", "starting_structure": "a measured one from the Crystallography Open Database"}, "values": {"host_band_gap_eV": 1.7, "stable_charges": [1, 0], "further_charges_may_be_stable": true, "transition_levels": [{"charges": "+1/0", "above_valence_band_eV": 1.69, "below_conduction_band_eV": 0.01, "kind": "shallow donor"}], "formation_energy_with_fermi_level_at_valence_band_top_eV": {"+1": -1.15, "0": 0.54}, "formation_energy_with_fermi_level_in_mid_gap_eV": -0.3, "growth_for_these_energies": {"favours_the_defect": "most", "chemical_potentials_from_elements_at_0_K_eV": {"O": -6.44, "N": -2.86}, "in_equilibrium_with": ["elemental Ca", "solid CaO from the Materials Project", "solid Ca₄As₂O from the Materials Project"]}}, "ground_state": {"method": "r²SCAN", "program": "our DFT code", "energy_above_hull_meV_per_atom": 0, "magnetic_order": "none"}, "notes_on_the_results": {"notes": ["Aligned by the mean electrostatic potential, HSE06's valence-band top lies 0.32 eV below r²SCAN's, and its conduction-band bottom 0.13 eV above r²SCAN's, whose gap is 1.25 eV with the supercell's settings. Unless it is said below, a deep level stays put while those edges move, so its depth changes by that edge's shift.", "The formation energies and levels are from single points in our DFT code with r²SCAN, at the same k-point, on the structures that VASP relaxed: the perfect cell's and the defect's at a charge of +1. The elements' energies are our DFT code's too, as the chemical potentials are. The structures, the spins, the orbitals that decide which states count and the band masses are VASP's. So are r²SCAN's own gap and band edges above.", "The level (+1/0) is shallow: no deeper state of its electron was found by a search that began in PBEsol, and a hydrogen-like model with a calculated band mass of 0.41 free-electron masses binds it by under 0.01 eV.", "At a charge of +1, it has 6 Ca at 2.42 Å, where N had 6 Ca at 2.39 Å.", "At a charge of −1 the extra electrons spread widely from each of the search's usual starting structures that settled in PBEsol, whose conduction band lies too low. So four distorted starting structures were relaxed again at a k-point where that band lies 0.46 eV higher. None gave a settled structure with those electrons localised in the gap. A DX centre isn't ruled out.", "N₂ and O₂ are taken as no richer than at 1000 K and 1 bar, and all else is at 0 K. With the Fermi level less than 1.15 eV above the valence-band top its energy is below zero, so it would form until it had pushed the Fermi level back."]}, "run_times": {"this_property": ["Our DFT code, r²SCAN single point (20 atoms, 24 k-points): 12 s on 4 vCPUs (Intel Xeon).", "Our DFT code, HSE06 single point (20 atoms, 32 k-points): 69 s on 32 vCPUs (Intel Xeon).", "Our DFT code, r²SCAN single point with band energies (20 atoms, 54 k-points, bands at 4 k-points): 23 s on 4 vCPUs (Intel Xeon).", "Our DFT code, r²SCAN DFPT Γ-point phonons, permittivity and Born charges with their ground state (20 atoms, 72 k-points, further k-points of its own for the field's response): 3.4 min on 16 vCPUs (AMD EPYC).", "pydefect, finite-size charge corrections, 9 runs: 2 to 3 s each on 4 vCPUs (AMD EPYC), summing to 24 s.", "Our DFT code, r²SCAN single point, 2 runs (60 atoms, 1 k-point): 62 s and 92 s (charged cell) on 4 vCPUs (Intel Xeon).", "Its runs, timed or not, include those on the perfect crystal, and any on an element, but not those behind its hull of competing phases."]}}